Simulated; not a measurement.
{"material": "amorphous Nb₀.₉Si₀.₁O₂.₄₅ on 4H-SiC", "family": "amorphous insulators on GaN and silicon carbide", "design": {"channel": "4H-SiC", "host": "Nb", "guest": "Si", "share": 0.1, "nitrogen": 0}, "what": "one cell of amorphous Nb₀.₉Si₀.₁O₂.₄₅", "formula": "Nb26O71Si3", "method": "Quenched from the melt with the learned potential PET-MAD, which also gave the vibrations, and relaxed with its cell in r²SCAN (our DFT code). The gap with vibrations is from one snapshot, so its difference from the gap at rest is noisy. A gap is at Γ. It passes over one filled level for every 20 anions, and up to as many empty ones that are spread over fewer than ten atoms. The number of empty levels that are passed over is 0 in r²SCAN, 0 in HSE06, and in dielectric-dependent PBE0 0 at rest and 3 in the snapshot. So those four gaps may not all end on the same level. With no empty level passed over in each, and the same filled ones, the gaps would be 3.41, 4.45, 5.14 and 4.46 eV. Our DFT code is version 0.2.0, and VASP is version 6.6.1, in our patched build r10. PET-MAD gives forces in two ways, as the gradient of its energy and by a quicker direct prediction, which needn't agree with it. This cell was quenched with the gradient, and the glasses in the method's own check against measurements with the direct forces. The optical permittivity is from r²SCAN in VASP.", "check_against_measurements": {"summary": "Barriers for holes were compared with 18 photoemission values from three groups, mostly of simple oxides on GaN. A change of insulator within one group's values was 0.63 eV off, against 1.03 eV for predicting no change, but among the metal oxides alone it was hardly better than predicting no change. Barriers for electrons failed the same check (1.6 eV off, no better than no change), and oxynitrides, the interface's own dipole and the other properties are unchecked.", "properties": {"barrier for holes": {"bar": "missed, with an error in a change of 0.63 eV, where 0.5 was allowed and predicting no change gives 1.03", "least_change_taken_as_resolved": "0.65 eV"}}, "failed": {"barrier for electrons": "an error in a change of 1.63 eV, against a bar of 0.50 and 1.60 for predicting no change"}}, "known_limit": "Against 12 measured cases on GaN and SiC, ten of this method's conduction edges were within about 0.8 eV, as often high as low. MgO's was about 3 eV too low, and that of an oxide of Al and Ti 1.5 eV too high. So a change in the barrier for electrons between insulators was no better than predicting none.", "caveats": ["By our own rule, a cell is partly crystallised if its cations' strongest Bragg peak is over half a perfect crystal's. Glassy ones have 0.15 to 0.4 of it, and some lie between.", "The hybrid's gaps of these glasses can miss those of real films by about 2 eV either way. Silica's is 9.9 eV against a measured 8.9 (Afanas'ev and Stesmans, 2000), and MgO's barriers on GaN are 2.3 eV for holes and 0.1 for electrons, against a measured 1.2 and 2.8 (Supardan and colleagues, 2019)."], "quench_ps": 13.8, "partly_crystallised": false, "density_g_cm3": 3.993, "optical_permittivity_zz": 4.138, "gap_ev": {"r2scan": 3.408, "hse06": 4.446, "dielectric_dependent_pbe0": 5.138, "dielectric_dependent_pbe0_with_vibrations": null}, "cations": {"Nb": {"anions_around": 5.423, "median_bond_angstrom": 1.943}, "Si": {"anions_around": 4.0, "median_bond_angstrom": 1.614}}, "largest_force_left_ev_angstrom": 0.036, "structure_from_learned_potential": {"lattice_angstrom": [[11.656, 0.0, 0.0], [0.0, 11.656, 0.0], [0.0, 0.0, 11.656]], "sites_fractional": [["Nb", 0.7163, 0.686, 0.6473], ["Nb", 0.6016, 0.6704, 0.2194], ["Nb", 0.841, 0.3436, 0.2751], ["Si", 0.1555, 0.419, 0.336], ["Si", 0.0878, 0.3358, 0.8987], ["O", 0.0545, 0.2808, 0.6219], ["O", 0.9629, 0.8522, 0.7895], ["Nb", 0.7539, 0.3862, 0.5914], ["O", 0.4937, 0.5402, 0.1719], ["O", 0.0457, 0.9874, 0.3725], ["O", 0.0184, 0.8382, 0.1212], ["O", 0.4522, 0.7385, 0.2849], ["O", 0.4507, 0.3598, 0.0296], ["Nb", 0.3931, 0.4184, 0.1901], ["O", 0.2839, 0.4637, 0.3066], ["O", 0.1148, 0.6127, 0.1457], ["O", 0.5909, 0.3109, 0.5649], ["O", 0.7921, 0.9549, 0.4413], ["O", 0.2999, 0.1846, 0.615], ["O", 0.8039, 0.665, 0.5077], ["O", 0.6755, 0.3141, 0.2301], ["O", 0.0661, 0.4428, 0.9871], ["Nb", 0.0236, 0.6984, 0.7264], ["O", 0.3467, 0.6271, 0.6615], ["Nb", 0.5041, 0.4042, 0.8923], ["O", 0.462, 0.3203, 0.7577], ["Nb", 0.9408, 0.5884, 0.4546], ["Nb", 0.0914, 0.7479, 0.2304], ["O", 0.7178, 0.744, 0.8274], ["O", 0.5618, 0.163, 0.1033], ["O", 0.5354, 0.7487, 0.0196], ["O", 0.2648, 0.0732, 0.0658], ["O", 0.1876, 0.3651, 0.8035], ["O", 0.6352, 0.1141, 0.326], ["O", 0.3731, 0.5082, 0.8627], ["Si", 0.1317, 0.4778, 0.104], ["Nb", 0.668, 0.9549, 0.3419], ["O", 0.662, 0.8359, 0.2331], ["O", 0.6383, 0.9614, 0.8438], ["O", 0.087, 0.4014, 0.214], ["Nb", 0.1936, 0.291, 0.5597], ["O", 0.3685, 0.2439, 0.1961], ["O", 0.5169, 0.0885, 0.707], ["O", 0.8481, 0.0604, 0.7818], ["O", 0.228, 0.8132, 0.2878], ["Nb", 0.6927, 0.2489, 0.0702], ["Nb", 0.9505, 0.1729, 0.7184], ["Nb", 0.6489, 0.6725, 0.9588], ["O", 0.6526, 0.3223, 0.9367], ["O", 0.5362, 0.9109, 0.4166], ["Nb", 0.7869, 0.9111, 0.7963], ["O", 0.1722, 0.2935, 0.4001], ["O", 0.4882, 0.369, 0.334], ["Nb", 0.4646, 0.2107, 0.6277], ["O", 0.8828, 0.49, 0.3158], ["O", 0.3984, 0.9951, 0.256], ["O", 0.9403, 0.1033, 0.5635], ["O", 0.5958, 0.5377, 0.8903], ["O", 0.0817, 0.0994, 0.7841], ["Nb", 0.476, 0.9895, 0.845], ["Nb", 0.0284, 0.8451, 0.9466], ["O", 0.4717, 0.1706, 0.4691], ["O", 0.9218, 0.2174, 0.3372], ["O", 0.7409, 0.3326, 0.4262], ["O", 0.3368, 0.8419, 0.5049], ["O", 0.7742, 0.8548, 0.6532], ["Nb", 0.8751, 0.0096, 0.0793], ["O", 0.7752, 0.1168, 0.0189], ["Nb", 0.5863, 0.2643, 0.3903], ["O", 0.6564, 0.6042, 0.3373], ["O", 0.1879, 0.8003, 0.6969], ["O", 0.4162, 0.856, 0.7817], ["O", 0.0151, 0.0425, 0.0223], ["O", 0.7183, 0.6342, 0.0985], ["O", 0.8078, 0.2733, 0.6826], ["O", 0.4638, 0.0013, 0.9994], ["O", 0.0888, 0.5037, 0.4209], ["O", 0.136, 0.578, 0.7534], ["O", 0.9725, 0.2931, 0.8354], ["Nb", 0.3334, 0.7823, 0.6569], ["Nb", 0.3824, 0.8588, 0.3485], ["Nb", 0.2681, 0.4963, 0.744], ["O", 0.8427, 0.0141, 0.2358], ["O", 0.1457, 0.2313, 0.969], ["O", 0.8911, 0.4578, 0.5454], ["O", 0.267, 0.4584, 0.0884], ["O", 0.8866, 0.6355, 0.7358], ["O", 0.2794, 0.4203, 0.5953], ["O", 0.9845, 0.7104, 0.336], ["Nb", 0.1868, 0.0821, 0.9158], ["Nb", 0.404, 0.1017, 0.1351], ["O", 0.8478, 0.8839, 0.9746], ["Nb", 0.9223, 0.061, 0.4057], ["O", 0.1689, 0.9136, 0.9211], ["O", 0.0284, 0.6762, 0.5647], ["O", 0.575, 0.7242, 0.6184], ["O", 0.0566, 0.6996, 0.9133], ["O", 0.694, 0.5158, 0.6637], ["O", 0.3268, 0.0824, 0.8398], ["O", 0.8475, 0.3153, 0.1165]]}, "structure_after_r2scan": {"lattice_angstrom": [[11.104, -0.0, 0.016], [-0.0, 11.562, -0.103], [0.016, -0.103, 11.777]], "sites_fractional": [["Nb", 0.7153, 0.6803, 0.6574], ["Nb", 0.6163, 0.6715, 0.2137], ["Nb", 0.8399, 0.3415, 0.2706], ["Si", 0.1598, 0.4254, 0.3492], ["Si", 0.077, 0.3587, 0.9339], ["O", 0.0387, 0.2578, 0.6483], ["O", 0.977, 0.8467, 0.7738], ["Nb", 0.7378, 0.3781, 0.5834], ["O", 0.5162, 0.535, 0.1596], ["O", 0.028, 0.9438, 0.2965], ["O", 0.9943, 0.8398, 0.0979], ["O", 0.4541, 0.7234, 0.2851], ["O", 0.4402, 0.3488, 0.0328], ["Nb", 0.4082, 0.42, 0.1945], ["O", 0.2972, 0.4561, 0.3199], ["O", 0.1124, 0.6395, 0.1608], ["O", 0.5738, 0.3068, 0.557], ["O", 0.8008, 0.997, 0.4388], ["O", 0.2769, 0.1215, 0.5958], ["O", 0.7875, 0.6644, 0.5139], ["O", 0.6751, 0.3048, 0.2155], ["O", 0.0614, 0.4741, 0.0106], ["Nb", 0.0374, 0.684, 0.7073], ["O", 0.3562, 0.5858, 0.6553], ["Nb", 0.4902, 0.4084, 0.8978], ["O", 0.4459, 0.3344, 0.7594], ["Nb", 0.9311, 0.5894, 0.4477], ["Nb", 0.0658, 0.7785, 0.2372], ["O", 0.7208, 0.7549, 0.8316], ["O", 0.5882, 0.146, 0.0775], ["O", 0.537, 0.7497, 0.0277], ["O", 0.2871, 0.1097, 0.0986], ["O", 0.1677, 0.3702, 0.8271], ["O", 0.5962, 0.1016, 0.2993], ["O", 0.3547, 0.5071, 0.8681], ["Si", 0.1346, 0.5044, 0.1253], ["Nb", 0.664, 0.9613, 0.3412], ["O", 0.6664, 0.8388, 0.2364], ["O", 0.637, 0.9803, 0.8332], ["O", 0.0889, 0.4186, 0.2269], ["Nb", 0.155, 0.211, 0.542], ["O", 0.4335, 0.2463, 0.2283], ["O", 0.4879, 0.1086, 0.7073], ["O", 0.8496, 0.0668, 0.7453], ["O", 0.2186, 0.8097, 0.3032], ["Nb", 0.7129, 0.2507, 0.052], ["Nb", 0.9418, 0.2037, 0.7682], ["Nb", 0.6537, 0.6763, 0.9581], ["O", 0.6553, 0.3274, 0.9301], ["O", 0.5397, 0.9065, 0.4258], ["Nb", 0.7872, 0.9209, 0.7849], ["O", 0.1572, 0.2989, 0.409], ["O", 0.51, 0.4108, 0.3462], ["Nb", 0.4279, 0.2233, 0.618], ["O", 0.8757, 0.4902, 0.3127], ["O", 0.4073, 0.968, 0.249], ["O", 0.0513, 0.091, 0.4851], ["O", 0.5918, 0.5414, 0.892], ["O", 0.0621, 0.1193, 0.8387], ["Nb", 0.4638, 0.0016, 0.8445], ["Nb", 0.0377, 0.8329, 0.9272], ["O", 0.436, 0.1881, 0.4562], ["O", 0.9349, 0.2103, 0.3149], ["O", 0.7354, 0.3065, 0.417], ["O", 0.349, 0.8033, 0.5095], ["O", 0.7658, 0.8513, 0.6473], ["Nb", 0.8928, 0.0079, 0.0806], ["O", 0.814, 0.1272, 0.9983], ["Nb", 0.5621, 0.2687, 0.3735], ["O", 0.6744, 0.6076, 0.3298], ["O", 0.2095, 0.7634, 0.7039], ["O", 0.4113, 0.8674, 0.7785], ["O", 0.0387, 0.0687, 0.0804], ["O", 0.7384, 0.643, 0.0913], ["O", 0.7988, 0.2843, 0.69], ["O", 0.4572, 0.9931, 0.0013], ["O", 0.091, 0.5196, 0.4278], ["O", 0.1303, 0.5449, 0.7032], ["O", 0.9449, 0.3203, 0.8828], ["Nb", 0.3657, 0.7479, 0.6569], ["Nb", 0.3815, 0.8417, 0.3532], ["Nb", 0.2719, 0.4595, 0.7329], ["O", 0.8192, 0.0233, 0.2225], ["O", 0.1377, 0.2571, 0.006], ["O", 0.8787, 0.4543, 0.5302], ["O", 0.2762, 0.4805, 0.1074], ["O", 0.8811, 0.6335, 0.7277], ["O", 0.2822, 0.3371, 0.6115], ["O", 0.9537, 0.7135, 0.3283], ["Nb", 0.1858, 0.1031, 0.9624], ["Nb", 0.4422, 0.0915, 0.1498], ["O", 0.8633, 0.9063, 0.9465], ["Nb", 0.9403, 0.0555, 0.3674], ["O", 0.1696, 0.9305, 0.9405], ["O", 0.0198, 0.6945, 0.5509], ["O", 0.5543, 0.7193, 0.6548], ["O", 0.0773, 0.6878, 0.8937], ["O", 0.6795, 0.5108, 0.655], ["O", 0.3183, 0.1083, 0.8673], ["O", 0.8609, 0.3284, 0.1135]]}, "notes_on_the_results": {"why_null": "Values of dielectric_dependent_pbe0_with_vibrations that aren't known to be sound are left out."}, "run_times": ["r²SCAN and HSE06 on the channel's crystal in our DFT code (8 atoms): 8 s on 16 vCPUs (Intel Xeon).", "melt and quench of the insulator on the channel with PET-MAD, 10 runs (273 atoms): 707 to 6,303 s each on 16 vCPUs (AMD EPYC, Intel Xeon).", "r²SCAN relaxation of the stack in our DFT code, 10 runs (369 atoms): 244 to 943 s each on 16 vCPUs (AMD EPYC, Intel Xeon).", "melt, quench and vibrations of the glass with PET-MAD, on its energy's gradient, 6 runs (100 atoms): 3,051 to 4,441 s each on 4 vCPUs (AMD EPYC).", "r²SCAN relaxation of the glass in our DFT code, 6 runs (100 atoms): 142 to 610 s each on 16 vCPUs (AMD EPYC, Intel Xeon).", "levels of the glass in our DFT code, once with HSE06 and twice with dielectric-dependent PBE0, 6 runs (100 atoms): 265 to 625 s each on 16 vCPUs (AMD EPYC, Intel Xeon)."]}